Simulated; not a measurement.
{"formula": "Cu2ZnGeS4", "space_group": "I-42m", "property": "point defect", "of": {"defect": "N on S's site"}, "method": {"name": "DD-RSH-CAM supercell at one k-point, with the atoms held where r²SCAN left them after a search in PBEsol, and corrected for its size", "program": "VASP 6.6.1, with our DFT code for the band gap and the permittivities, and pydefect 0.10.1 for the correction", "known_error": "Four deep acceptors' levels were 0.4 to 1.2 eV deeper than measured."}, "notes": ["Charges from +1 to −1 were calculated, in a supercell of 48 atoms whose images lie 9.9 Å apart. There, at one mean-value k-point, away from Γ, VASP relaxed six defect structures with PBEsol, and then, with r²SCAN, the best at each charge that the defect held. A relaxation stops, often at its first step in the second functional, once it is predicted to gain under 4 meV more in the first or 8 meV in the second, and that gain is counted. One that runs out of steps may have up to 50 meV left. The size correction (after Kumagai and Oba) uses a static permittivity of 10.0 to 10.7 by axis.", "Only the nearest neighbours are listed, so longer bonds may be left out.", "The remaining notes are on the crystal's structure and ground state.", "r²SCAN puts Cu's and Ag's filled d levels too high, so such a compound's gap is typically 0.6 to 1.1 eV too narrow, and can close."], "caution": "Some of these results are doubtful; see the notes after them.", "structure": {"cell": {"a": 5.28, "c": 10.626}, "sites": [["Cu", "4d", 0, 0.5, 0.25], ["Zn", "2a", 0, 0, 0], ["Ge", "2b", 0, 0, 0.5], ["S", "8i", 0.2422, 0.2422, 0.373]], "relaxed_in": "r²SCAN", "starting_structure": "a calculated one from the Materials Project"}, "values": {"host_band_gap_eV": 2.14, "stable_charges": [0, -1], "transition_levels": [{"charges": "0/-1", "above_valence_band_eV": 1.28, "below_conduction_band_eV": 0.86}]}, "ground_state": {"method": "r²SCAN", "program": "our DFT code", "energy_above_hull_meV_per_atom": 0, "magnetic_order": "none"}, "notes_on_the_results": {"notes": ["VASP then ran DD-RSH-CAM on three of the defect's structures and on the perfect cell, with the atoms held. Those are the states that were stable in r²SCAN or might become so, and the hybrid hasn't tested any other charge. The valence-band top is the perfect cell's highest level, moved by r²SCAN's step from its k-point to the true top, and the gap of 2.1 eV is DD-RSH-CAM's by our DFT code. DD-RSH-CAM's share of exact exchange falls from 100% at short range to 12% at long range, which is the inverse of the crystal's electronic permittivity, and is half way between at 0.4 Å. In our tests DD-RSH-CAM gives Cu₂O its measured gap, but makes those of CuCl, CuBr and CuI 0.5 to 0.8 eV too wide.", "As the Fermi level rises through the gap, the defect's charge goes from 0 to −1. (0/−1) lies 1.28 eV above the valence-band top and 0.86 eV below the conduction-band bottom. No positive state was found to be stable in the gap.", "Counting from the valence-band top, the study from r²SCAN's energies, in HSE06's gap of 1.6 eV, has (0/−1) at 0.76 eV. That puts (0/−1) 0.88 eV below HSE06's conduction-band bottom.", "At a charge of −1, it has 1 Ge at 1.83 Å, 2 Cu at 1.99 Å and 1 Zn at 1.98 Å, where S had 1 Ge at 2.26 Å, 2 Cu at 2.28 Å and 1 Zn at 2.35 Å. At a charge of 0, with one unpaired electron and 79% of the atoms' spin on one Cu, it has 1 Ge at 1.86 Å, 2 Cu at 1.94 Å and 1 Zn at 2.01 Å, where S had 1 Ge at 2.26 Å, 2 Cu at 2.28 Å and 1 Zn at 2.35 Å.", "At a charge of 0, DD-RSH-CAM leaves a force of 1.4 eV/Å, net of any in the perfect cell, on an atom, so that state might gain up to some tenths of an eV by relaxing.", "Another form of this crystal is 5 meV per atom lower, so this one may be unstable to a distortion that this supercell can't hold."]}, "run_times": {"this_property": ["Our DFT code, r²SCAN DFPT permittivity and Born charges with their ground state (8 atoms, 245 k-points, 2,400-point non-uniform k-mesh for the field's response in a reduced basis): 5.5 min on 16 vCPUs (AMD EPYC).", "Our DFT code, RPA@r²SCAN dielectric matrix at one q-point with its ground state (8 atoms, 9 k-points, 1,329 empty bands, 150 eV screening cutoff): 45 s on 16 vCPUs (Intel Xeon).", "Our DFT code, DD-RSH-CAM single point (8 atoms, 5×5×5 k-mesh): 35 s on 16 vCPUs (AMD EPYC).", "Our DFT code, DD-RSH-CAM's screened stand-in single point with band energies (8 atoms, 5×5×5 k-mesh, bands at 1 k-point): 50 s on 16 vCPUs (Intel Xeon).", "Our DFT code, r²SCAN single point (8 atoms, 75 k-points): 4 s on 4 vCPUs (AMD EPYC).", "Our DFT code, HSE06 single point with band energies (8 atoms, 5×5×5 k-mesh, bands at 1 k-point): 28 s on 16 vCPUs (AMD EPYC).", "Our DFT code, r²SCAN single point with band energies (8 atoms, 147 k-points, bands at 4 k-points): 6 s on 4 vCPUs (AMD EPYC).", "Our DFT code, r²SCAN DFPT Γ-point phonons, permittivity and Born charges with their ground state (8 atoms, 245 k-points, 2,400-point non-uniform k-mesh for the field's response in a reduced basis): 9.8 min on 16 vCPUs (AMD EPYC).", "pydefect, finite-size charge corrections, 11 runs: 2 to 4 s each on 4 vCPUs, summing to 31 s.", "Its runs, timed or not, include those on the perfect crystal, and the semilocal search for the defect's structures."]}}